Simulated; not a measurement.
{"material": "amorphous Si₈₅B₁₅ oxynitride with 77% N", "family": "silicate glasses and oxynitrides", "design": {"base": "Si", "second": "B", "second_percent": 15, "third": null, "third_percent": 0, "fourth": null, "fourth_percent": 0, "nitrogen": 77}, "nominal_atomic_percent": {"B": 6.28, "N": 44.78, "O": 13.38, "Si": 35.57}, "method": "One cell of this glass, which learned potentials quenched from the melt and DFT then relaxed. One cell's values scatter about the glass's. Springs kept the hot anions from pairing. So fast a quench leaves more disorder than a real glass has, and the composition may really crystallise or unmix. VASP then calculated the cells in r²SCAN+rVV10 at one k-point, without spin. A cell counts as relaxed if no force is over 0.15 eV/Å. A learned potential proposes how the ions follow a strain or a field, and directions in which it slides are pinned. That can leave one cell's modulus a fifth too high. The moduli are Voigt's averages, an upper bound. Neighbours are counted within 1.32 times the cation's usual distance to its three nearest anions, and their means are over the cations. The mean bond length averages each kind of bond's median. The formation energy is from the elements' crystals and molecules, whose runs had their own cutoff and k-meshes, with no correction. The electrons' responses are plain r²SCAN's. The spectrum is of independent electrons on a finer mesh, with the empty bands raised by HSE06's shift. Tauc's line is fitted where α is 30,000 to 200,000 per cm, and no gap is given where it ends well below the cells' lowest transitions. The index is at 633 nm, from ε∞ in a finite field, with that spectrum's dispersion.", "check_against_measurements": {"summary": "Against measurements on dense films and bulk glasses of oxides and oxynitrides, this method's mean error, and its root-mean-square error in a change, were: density 1% low and 5% (45 cases); Young's modulus 18% low and 21% (29 cases); index 1% high and 3% (34 cases); dielectric constant κ 3% low and 37% (76 cases); Tauc gap 13% low and 23% (31 cases, and 1 with no value). Over amorphous materials of all sorts, they were 1% high and 2% for 50 bond lengths, and 1% high and 13% for 53 coordination numbers. No formation energy or thermal conductivity was compared.", "properties": {"density": {"bar": "met", "least_change_taken_as_resolved": "12%"}, "Young's modulus": {"bar": "missed, with an error in a change of 21% (23% among films), against a bar of 11% and 64% for predicting no change", "least_change_taken_as_resolved": "26%"}, "refractive index": {"bar": "missed, with an error in a change of 4.1% among films, against a bar of 3.5% and 19% for predicting no change", "least_change_taken_as_resolved": "7%"}, "dielectric constant κ": {"bar": "missed, with an error in a change of 37% (45% among films), against a bar of 15% and 90% for predicting no change", "least_change_taken_as_resolved": "45%"}, "Tauc gap": {"bar": "missed, with an error in a change of 23%, against a bar of 9% and 39% for predicting no change", "least_change_taken_as_resolved": "26%"}, "mean bond length": {"bar": "missed, with an error in a change of 2.7% among films, against a bar of 2% and 22% for predicting no change", "least_change_taken_as_resolved": "4%"}, "mean coordination number": {"bar": "missed, with an error in a change of 13% (15% among films), against a bar of 10% and 69% for predicting no change", "least_change_taken_as_resolved": "17%"}}}, "caution": "Some of these results are doubtful; see the notes after them.", "atoms_in_the_cell": {"B": 6, "N": 44, "O": 13, "Si": 35}, "density_g_per_cm3": 2.876, "youngs_modulus_gpa": 223.021, "mean_coordination": 3.902, "mean_bond_length_angstrom": 1.694, "formation_energy_ev_per_atom": -1.423, "static_dielectric_constant": 7.149, "refractive_index": 1.914, "tauc_gap_ev": 4.85, "bulk_modulus_gpa": 150.311, "shear_modulus_gpa": 89.016, "electronic_dielectric_constant": 3.576, "hse06_gap_between_levels_at_gamma_ev": 4.181, "failures": [], "structure_from_the_learned_potential": {"cubic_cell_side_angstrom": 10.264, "positions_angstrom": {"B": [[9.287, 8.043, 10.095], [9.49, 4.042, 1.779], [5.074, 6.402, 5.951], [6.888, 2.394, 4.005], [9.818, 0.726, 8.119], [7.15, 7.289, 7.019]], "N": [[7.563, 3.051, 6.927], [6.495, 7.046, 8.343], [1.349, 5.445, 9.624], [6.222, 5.478, 0.574], [3.474, 0.406, 4.824], [6.078, 0.697, 6.277], [9.02, 0.663, 6.909], [5.895, 6.499, 3.22], [2.928, 1.6, 2.425], [4.742, 5.165, 5.329], [2.221, 10.185, 10.022], [6.382, 7.093, 5.777], [7.998, 8.46, 3.814], [9.635, 3.924, 0.309], [0.937, 0.504, 7.637], [0.117, 9.112, 5.354], [6.968, 3.833, 3.855], [1.247, 7.205, 6.887], [4.261, 4.242, 2.985], [5.061, 9.343, 8.474], [9.092, 5.282, 2.573], [9.378, 5.51, 7.965], [5.26, 9.12, 4.114], [10.068, 6.713, 4.761], [0.122, 8.02, 2.527], [4.972, 2.908, 0.691], [3.767, 6.409, 1.41], [9.557, 1.158, 9.545], [1.794, 2.612, 9.297], [8.683, 9.052, 0.644], [4.153, 7.044, 6.8], [5.939, 1.634, 8.754], [8.513, 7.757, 6.771], [1.596, 6.074, 2.738], [2.484, 7.89, 4.318], [3.071, 7.401, 8.932], [8.76, 6.689, 10.229], [9.521, 3.055, 2.824], [0.08, 8.168, 9.043], [9.354, 0.419, 2.291], [0.714, 1.347, 4.605], [8.071, 1.635, 4.527], [2.933, 9.195, 2.335], [2.663, 4.721, 7.254]], "O": [[4.797, 3.058, 6.781], [2.461, 3.956, 1.452], [1.774, 7.662, 0.685], [6.205, 7.847, 0.748], [2.837, 3.031, 4.994], [5.703, 1.723, 3.835], [10.004, 3.15, 7.923], [3.708, 4.851, 9.62], [4.691, 0.373, 0.759], [9.285, 4.243, 5.409], [3.536, 1.088, 7.737], [6.057, 4.276, 8.703], [7.233, 1.205, 0.801]], "Si": [[3.744, 3.006, 1.899], [9.039, 8.989, 2.402], [9.041, 8.06, 5.144], [9.919, 7.164, 7.628], [5.111, 0.506, 7.772], [5.265, 4.35, 10.095], [3.528, 9.158, 3.961], [6.408, 7.845, 4.183], [1.716, 8.594, 9.579], [2.221, 1.032, 8.645], [5.576, 4.886, 3.842], [10.236, 6.393, 3.107], [2.431, 1.626, 4.2], [2.724, 6.355, 0.024], [2.671, 6.484, 7.403], [3.154, 0.224, 1.293], [8.683, 4.178, 3.879], [4.855, 7.813, 8.176], [8.703, 0.503, 0.649], [9.826, 5.416, 9.657], [9.551, 1.537, 3.551], [0.019, 2.707, 9.486], [7.691, 1.441, 6.211], [2.305, 4.188, 8.866], [7.026, 6.776, 9.975], [8.995, 4.076, 7.016], [3.692, 3.969, 6.043], [1.137, 7.728, 5.275], [5.227, 0.462, 4.802], [5.751, 1.456, 0.175], [5.457, 6.638, 1.581], [1.855, 7.853, 2.496], [0.267, 0.376, 6.024], [2.957, 5.217, 2.383], [6.1, 3.006, 7.75]]}}, "structure_relaxed_by_dft": {"cubic_cell_side_angstrom": 10.263, "positions_angstrom": {"B": [[9.287, 8.043, 10.093], [9.48, 4.043, 1.77], [5.075, 6.403, 5.951], [6.886, 2.388, 3.996], [9.819, 0.705, 8.121], [7.148, 7.292, 7.022]], "N": [[7.577, 3.047, 6.931], [6.491, 7.062, 8.35], [1.352, 5.45, 9.607], [6.217, 5.488, 0.581], [3.468, 0.399, 4.818], [6.077, 0.698, 6.274], [9.028, 0.661, 6.905], [5.887, 6.497, 3.223], [2.922, 1.599, 2.432], [4.74, 5.166, 5.333], [2.226, 10.188, 10.024], [6.387, 7.079, 5.777], [7.999, 8.455, 3.81], [9.63, 3.921, 0.302], [0.945, 0.493, 7.64], [0.131, 9.107, 5.361], [6.963, 3.829, 3.856], [1.249, 7.197, 6.892], [4.256, 4.244, 2.977], [5.071, 9.352, 8.494], [9.079, 5.285, 2.568], [9.368, 5.512, 7.961], [5.259, 9.112, 4.119], [10.071, 6.717, 4.756], [0.114, 8.019, 2.52], [4.963, 2.905, 0.688], [3.758, 6.422, 1.412], [9.556, 1.153, 9.543], [1.804, 2.61, 9.296], [8.676, 9.052, 0.635], [4.158, 7.057, 6.798], [5.942, 1.637, 8.757], [8.509, 7.767, 6.772], [1.585, 6.075, 2.721], [2.49, 7.865, 4.314], [3.074, 7.411, 8.935], [8.761, 6.693, 10.227], [9.518, 3.057, 2.819], [0.082, 8.167, 9.044], [9.352, 0.417, 2.289], [0.713, 1.35, 4.604], [8.07, 1.635, 4.522], [2.925, 9.194, 2.34], [2.673, 4.724, 7.258]], "O": [[4.809, 3.06, 6.789], [2.454, 3.956, 1.446], [1.766, 7.667, 0.684], [6.198, 7.861, 0.758], [2.851, 3.028, 5.002], [5.699, 1.711, 3.823], [10.025, 3.156, 7.917], [3.716, 4.856, 9.625], [4.696, 0.37, 0.776], [9.288, 4.245, 5.405], [3.541, 1.089, 7.732], [6.071, 4.282, 8.711], [7.23, 1.206, 0.813]], "Si": [[3.737, 3.001, 1.9], [9.028, 8.987, 2.393], [9.043, 8.064, 5.145], [9.914, 7.168, 7.626], [5.118, 0.506, 7.774], [5.275, 4.349, 10.099], [3.526, 9.144, 3.964], [6.409, 7.838, 4.188], [1.71, 8.602, 9.574], [2.228, 1.032, 8.643], [5.569, 4.884, 3.844], [10.223, 6.393, 3.103], [2.428, 1.63, 4.204], [2.715, 6.359, 0.025], [2.678, 6.488, 7.404], [3.154, 0.224, 1.296], [8.679, 4.176, 3.877], [4.847, 7.824, 8.183], [8.698, 0.503, 0.648], [9.826, 5.415, 9.653], [9.55, 1.54, 3.547], [0.028, 2.701, 9.482], [7.695, 1.436, 6.209], [2.311, 4.186, 8.865], [7.024, 6.789, 9.983], [9.004, 4.076, 7.016], [3.7, 3.972, 6.052], [1.145, 7.718, 5.278], [5.223, 0.456, 4.801], [5.751, 1.453, 0.179], [5.449, 6.644, 1.585], [1.848, 7.853, 2.485], [0.277, 0.376, 6.025], [2.952, 5.218, 2.383], [6.114, 3.01, 7.756]]}}, "notes_on_the_results": {"known_limit": "Over the 6 cells of amorphous Si₈₅B₁₅ oxynitride with 77% N, 2 of the 37 B atoms have only two neighbours. The learned potential's fast quench often leaves such atoms, so boron's coordination here, and the properties that depend on it, needn't be a real glass's."}, "run_times": ["melt and quench on the learned potential PET-MAD-S 1.6 (with VASP's single points, to correct its pressure), 6 runs (98 to 103 atoms): 2,862 to 6,279 s each on 4 vCPUs (AMD EPYC, Intel Xeon).", "r²SCAN+rVV10 relaxation in VASP, 6 runs (98 to 103 atoms): 159 to 331 s each on 16 vCPUs (AMD EPYC, Intel Xeon).", "r²SCAN response to a field in VASP, 4 runs (98 atoms): 472 to 1,014 s each on 16 vCPUs (AMD EPYC, Intel Xeon).", "r²SCAN+rVV10 force constants in VASP, 4 runs (98 atoms): 480 to 692 s each on 16 vCPUs (AMD EPYC, Intel Xeon).", "r²SCAN+rVV10 elastic constants in VASP, 6 runs (98 to 103 atoms): 456 to 1,179 s each on 16 vCPUs (AMD EPYC, Intel Xeon).", "HSE06 levels in VASP, 4 runs (98 atoms): 67 to 110 s each on 16 vCPUs (AMD EPYC, Intel Xeon).", "r²SCAN optical spectrum in VASP, 4 runs (98 atoms): 317 to 576 s each on 16 vCPUs (AMD EPYC, Intel Xeon)."]}